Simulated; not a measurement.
{"formula": "Zn2SnO4", "space_group": "Imma", "property": "quasiparticle band gap", "method": {"name": "G₀W₀ from r²SCAN with the DFT code's correction for the incomplete basis and the self-energy's off-diagonal terms, without phonons or spin–orbit coupling, but for the values that name the coupling", "program": "The DFT code, with the basis correction and the off-diagonal terms from", "known_error": "In our tests on 8 compounds of Zn, G₀W₀ from r²SCAN with the basis correction and the self-energy's diagonal alone missed 4 measured band gaps by 0.3 eV on average (by 11% in the median) and by 0.6 at worst, and was too wide in 3 and too narrow in 1. It lay from 0.13 eV below to 1.20 eV above the 4 measured optical gaps, which excitons can lower, and differed from them by 18% in the median. Spin–orbit coupling was included in those tests. This record also has the off-diagonal terms, which usually narrow the gaps of Zn's oxides. With them and with spin–orbit coupling, in 3 compounds of Zn, G₀W₀ from r²SCAN missed 3 measured band gaps by 0.2 eV on average (by 9% in the median) and by 0.3 at worst, and was too wide in 2 and too narrow in 1."}, "notes": ["For the gap with spin–orbit coupling, each band edge is moved as the coupling moves it in r²SCAN.", "Excitons absorb light below this gap: by some tens of meV in a covalent semiconductor, by up to several tenths of an eV in an oxide, and by 1 to 4 eV where molecular ions or separate groups, such as NO₂⁻ or VO₄³⁻, hold them.", "Coordinates of k are in the reciprocal axes of the conventional cell."], "caution": "Some of these results are doubtful; see the notes after them.", "structure": {"cell": {"a": 5.996, "b": 6.236, "c": 8.672}, "sites": [["Zn", "4c", 0.25, 0.25, 0.25], ["Zn", "4e", 0, 0.25, 0.641], ["Sn", "4a", 0, 0, 0], ["O", "8h", 0, 0.0168, 0.2348], ["O", "8i", 0.2332, 0.25, 0.0008]], "relaxed_in": "r²SCAN", "starting_structure": "a calculated one from the Materials Project"}, "values": {"band_gap_eV": 3.41, "gap_type": "indirect, but nearly direct", "valence_top_at": "zone-boundary point k = (0, 0, 1)", "conduction_bottom_at": "Γ", "least_direct_gap_eV": 3.44, "least_direct_gap_at": "Γ", "numerical_error_eV": 0.25, "quasiparticle_weight_at_valence_top": 0.77, "quasiparticle_weight_at_conduction_bottom": 0.83, "gap_between_the_same_states_in_r²SCAN_eV": 1.62, "gap_between_the_same_states_with_bare_exchange_eV": null, "band_gap_with_spin_orbit_eV": 3.41, "least_direct_gap_with_spin_orbit_eV": 3.44}, "ground_state": {"method": "r²SCAN", "program": "dft", "energy_above_hull_meV_per_atom": 19, "band_gap_eV": 1.58, "band_gap_with_spin_orbit_eV": 1.59, "magnetic_order": "none"}, "notes_on_the_results": {"notes": ["Other k-points, in another valley or along a flat band, lie so near an edge in energy that whether the gap is direct is too close to tell. Taken at face value, the valence band is 0.03 eV lower at Γ than at the zone-boundary point k = (0, 0, 1).", "In r²SCAN the valence-band top is at Γ, where G₀W₀'s band is too near its own top to tell which is higher.", "On 27 k-points, with the screening and the empty bands cut off at 100 eV, G₀W₀'s gap is an unconverged 3.01 eV between the two states that form the edges with the basis correction, but before the bands mix. Extrapolating the mesh, from 16 and 27 points, changes that by −0.01 eV. The DFT code's own correction for the incomplete basis, taken from two further runs on that finer mesh, one without it and one with it and with the program's own choice of bands and screening cutoff, changes it by +0.52 eV. The self-energy's off-diagonal terms, which let the bands mix, are from one more run on that mesh, and change the gap by −0.10 eV. An edge lies between the mesh's points, where the correction is interpolated. The numerical error is about ±0.25 eV, mostly from the basis. The basis's share of that error isn't measured for this crystal, but is taken as 40% of the correction, and at least 0.25 eV. That of the mixing isn't estimated, and is left out.", "An edge lies at a k-point that only the coarser mesh has, so the gap with bare exchange isn't given.", "G₀W₀ more than doubles r²SCAN's gap, so it depends more than usual on that start. In our tests on 14 such crystals (with an extrapolated basis), a start from HSE06 gave 0.1 to 1.3 eV more, with a median of 0.45.", "Where r²SCAN mixes Zn's filled 3d levels into the valence top, the off-diagonal terms can undo part of that and raise the top, though no second code has checked by how much.", "The weights Z, the gaps between the same states and any remark on the bands' order are for the states before they mix.", "The compact d levels of Zn converge very slowly with the basis in GW, so where they form a band edge, the gap rests on the DFT code's correction for that basis, and may be off by a few tenths of an eV. Its accuracy isn't established for Zn, where the error may be larger.", "Spin–orbit coupling changes r²SCAN's gap by under 0.02 eV.", "The quasiparticle equation is linearised, but for the off-diagonal terms' effect, which is the difference between its roots with and without them. The weights Z are from the runs without the basis correction.", "The DFT code gives the quasiparticle levels and their correction for the basis, and our own scripts extrapolate them in k-points and interpolate them onto a denser mesh of k-points.", "The remaining notes are on the crystal's structure and ground state.", "Learned potentials relaxed some other structures of this formula and put them higher, and DFT didn't calculate them, so one may still be lower."]}, "run_times": {"this_property": ["G₀W₀@r²SCAN quasiparticle energies with their ground state, 2 runs (14 atoms, 430 bands, 100 eV screening cutoff): 14 s (16 k-points) and 18 s (3×3×3 k-mesh) on 4 vCPUs (AMD EPYC).", "r²SCAN single point with band energies (14 atoms, 4×4×4 k-mesh, bands at 10 k-points): 7 s on 4 vCPUs (AMD EPYC).", "G₀W₀@r²SCAN quasiparticle energies without the basis correction, with their ground state (14 atoms, 3×3×3 k-mesh, 430 bands, 100 eV screening cutoff): 60 s on 4 vCPUs (Intel Xeon).", "G₀W₀@r²SCAN quasiparticle energies with the basis correction, with their ground state (14 atoms, 3×3×3 k-mesh, 291 bands, 101 eV screening cutoff): 70 s on 4 vCPUs (Intel Xeon).", "G₀W₀@r²SCAN quasiparticle energies with the basis correction and off-diagonal terms, with their ground state (14 atoms, 3×3×3 k-mesh, 291 bands, 101 eV screening cutoff): 30 s on 4 vCPUs (Intel Xeon).", "r²SCAN+SOC single point with band energies (14 atoms, 4×4×4 k-mesh, with a search for the band edges over many further k-points): 11 s on 16 vCPUs (AMD EPYC).", "Together these used 16 vCPU-minutes."]}}